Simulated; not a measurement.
{"formula": "Cu2SiSe3", "space_group": "Cmc2_1", "property": "dielectric response", "method": {"name": "r²SCAN perturbation theory, at 0 K", "program": "dft"}, "notes": ["In our tests on crystals that have gaps under 1.5 eV and no Pb or Bi, the electronic permittivity was up to 40% off.", "Our six compounds of Cu had electronic permittivities 15 to 38% too high.", "The indices and the reflectance, at normal incidence, hold well below the gap and above the vibrations, and the polarisability is by Clausius and Mossotti's relation. A single permittivity is a mean over directions, and the single index and the reflectance follow from the mean electronic permittivity. The principal indices are listed lowest first, and the birefringence is their spread.", "Tensors have x along a and y in the plane of a and b, and a Born tensor is that of the atom at its site's listed position, with a row for each direction of the field. An element's sites are numbered in the structure's order.", "The listed frequencies are harmonic, at Γ and transverse, with each degenerate set given once. Stability away from Γ wasn't calculated.", "The static permittivity is for a cell that keeps its shape, so it leaves out any part from a piezoelectric strain.", "The remaining notes are on the crystal's structure and ground state.", "r²SCAN puts Cu's and Ag's filled d levels too high, so such a compound's gap is typically 0.6 to 1.1 eV too narrow, and can close."], "caution": "Some of these results are doubtful; see the notes after them.", "structure": {"cell": {"a": 11.557, "b": 6.717, "c": 6.399}, "sites": [["Cu", "8b", 0.1627, 0.1639, 0], ["Si", "4a", 0, 0.3303, 0.4717], ["Se", "4a", 0, 0.3391, 0.8485], ["Se", "8b", 0.1639, 0.1739, 0.3731]], "relaxed_in": "r²SCAN", "starting_structure": "a calculated one from the Open Quantum Materials Database"}, "values": {"static_permittivity": 11.4, "electronic_permittivity": 9.65, "ionic_permittivity": 1.75, "refractive_index": 3.11, "principal_refractive_indices": [3.025, 3.049, 3.239], "birefringence": 0.214, "reflectance_below_the_gap": 0.263, "electronic_polarisability_Å3_per_formula_unit": 22.0, "static_permittivity_tensor": [[10.6, 0, 0], [0, 10.7, 0], [0, 0, 12.8]], "electronic_permittivity_tensor": [[9.3, 0, 0], [0, 9.15, 0], [0, 0, 10.5]], "born_charges_e": [{"site": "Cu", "mean": 0.8, "tensor": [[0.75, 0.03, -0.03], [0.24, 0.78, -0.02], [-0.19, 0.13, 0.85]]}, {"site": "Si", "mean": 2.81, "tensor": [[2.84, 0, 0], [0, 2.63, 0.54], [0, -0.24, 2.96]]}, {"site": "Se1", "mean": -1.57, "tensor": [[-0.71, 0, 0], [0, -1.76, -1.13], [0, -1.13, -2.25]]}, {"site": "Se2", "mean": -1.42, "tensor": [[-1.82, 0.4, 0.32], [0.44, -1.22, -0.22], [0.19, -0.08, -1.21]]}], "infrared_active_frequencies_cm-1": [54, 71, 83, 87, 94, 101, 122, 138, 144, 153, 166, 172, 191, 191, 191, 200, 202, 204, 205, 212, 302, 344, 380, 387, 426], "permittivity_that_each_adds": [0.03, 0.0, 0.01, 0.0, 0.01, 0.03, 0.02, 0.09, 0.04, 0.0, 0.04, 0.0, 0.05, 0.05, 0.07, 0.07, 0.02, 0.0, 0.08, 0.01, 0.52, 0.03, 0.28, 0.04, 0.27], "other_optical_frequencies_cm-1": [51, 69, 96, 144, 162, 185, 204, 430], "highest_polar_longitudinal_frequency_cm-1": 444}, "ground_state": {"method": "r²SCAN", "program": "dft", "energy_above_hull_meV_per_atom": 24, "magnetic_order": "none"}, "notes_on_the_results": {"notes": ["The k-mesh may be coarse for the vibrations. It wasn't refined further, since a small error in their forces would change the static permittivity by under 4%.", "The least direct gap is only 0.99 eV in r²SCAN, whose gaps are usually too narrow, so the electronic permittivity and the figures that follow from it may be too large. In our tests r²SCAN's ε∞ was 7% above measurement in GaAs, but 29% in Cu₂O, whose band edge has d states.", "Of the 1.75 that the ions add to the mean permittivity, 0.52 comes from the vibration at 302 cm⁻¹ (kinetic energy 75% Si and 25% Se), 0.28 from that at 380 cm⁻¹ (82% Si and 17% Se) and 0.27 from that at 426 cm⁻¹ (81% Si and 19% Se). The polar vibrations' mean frequency, weighted by what each adds and taken over inverse squares, is 244 cm⁻¹. That leaves out those under 122 cm⁻¹, which together add only 0.08.", "The lowest optical vibration's kinetic energy is 52% Cu and 45% Se, and the highest one's 82% Si and 17% Se."], "on_the_method": {"known_error": "In our tests against measurements, in r²SCAN, electronic permittivities over 5, in transition metals' compounds, were typically 16% too high (12 crystals), and static ones under 20 in those compounds were 13% off (10, mostly measured at room temperature)."}}, "run_times": {"this_property": ["r²SCAN DFPT Γ-point phonons, permittivity and Born charges with their ground state (12 atoms, 96 k-points, 336-point k-mesh for the density and further k-points of its own for the field's response): 4.0 min on 16 vCPUs (AMD EPYC)."]}}